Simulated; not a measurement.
{"formula": "Fe3Co", "space_group": "Fm-3m", "property": "pair of antisites", "of": {"defect": "Co and Fe on each other's sites", "charge": 0}, "method": {"name": "r²SCAN supercell, relaxed in a fixed cell", "program": "dft", "known_error": "It wasn't checked against measurement; in seven tests a larger cell changed it by up to 0.34 eV, and may change it by more where the two atoms aren't neighbours or leave their sites."}, "notes": ["Those differ slightly, which adds to the error of any difference between the runs, and can by itself fail a check.", "Two nearby atoms of unlike elements, from among Co and Fe, were exchanged in a ferromagnetic supercell of 64 atoms that repeats every 9.8 Å, and all atoms were relaxed in the fixed cell.", "An element's sites are numbered in the order in which the structure lists them.", "The remaining notes are on the crystal's structure and ground state.", "r²SCAN puts the magnetic metals Cr, Fe and Co too low in energy beside many of their compounds, so one that has been made can seem unstable, most of all where that element is among its competing phases.", "r²SCAN can give a metal moments that are too large, or that the real one lacks, and can choose the wrong order."], "caution": "The crystal's structure or ground state is in some doubt; see the notes after the results.", "values": {"energy_to_exchange_two_nearby_atoms_eV": -0.2}, "structure": {"cell": {"a": 5.676}, "sites": [["Fe", "4a", 0, 0, 0], ["Fe", "8c", 0.25, 0.25, 0.25], ["Co", "4b", 0.5, 0.5, 0.5]], "relaxed_in": "r²SCAN", "starting_structure": "an ordered model of a disordered alloy, made by putting other elements into a structure from the Materials Project or the Crystallography Open Database and relaxing it with the learned potential PET-OMat"}, "ground_state": {"method": "r²SCAN", "program": "dft", "energy_above_hull_meV_per_atom": 17, "magnetic_order": "ferromagnetic"}, "notes_on_the_results": {"notes": ["The cheapest pair is Co–Fe1 (2.84 Å), whose exchange takes −0.20 eV. Since that is below zero, the crystal is lower with some atoms exchanged than in this order.", "The mean distance to the atoms that were nearest to each site goes from 2.46 to 2.48 Å with Fe on Co's site (8 Fe) and from 2.46 to 2.45 Å with Co on Fe1's site (8 Fe).", "The exchanged atoms' moments: Fe +2.8 μB, against +2.6 on its own site; Co +1.9 μB, against +2.0 on its own site. Each is counted in a sphere whose size follows the atom's shortest bond, so part of a change can come from that. It changes the crystal's net moment by +0.14 μB.", "A learned potential (PET-OMat) gave DFT its first guesses, and found no other low minimum by pushing the atoms around this pair, leaving aside any in which it goes back. Also relaxed: Co–Fe2 (2.46 Å), 0.32 eV higher.", "The remaining notes are on the crystal's structure and ground state.", "Another structure of this formula, one from the Materials Project in space group P4/mmm, lies 11 meV per atom below the crystal."]}, "run_times": {"this_property": ["The learned potential PET-OMat, relaxations of a supercell with an antisite pair (64 atoms, 2 defect positions): 16 s on 16 vCPUs (Intel Xeon).", "r²SCAN relaxation in a fixed cell, 3 runs (64 atoms, 3×3×3 k-mesh, spin-polarised): from 93 s to 1.9 min (both of those: 4 steps) on 16 vCPUs (AMD EPYC), summing to 5.4 min.", "r²SCAN single point, 4 runs (64 atoms, spin-polarised): from 1.8 min (3×3×3 k-mesh) to 7.8 min (6×6×6 k-mesh) on 16 vCPUs (AMD EPYC), summing to 14 min.", "r²SCAN single point, 2 runs (4 atoms, spin-polarised): 3 s (432 k-points) and 11 s (3,456 k-points) on 4 vCPUs (AMD EPYC).", "r²SCAN single point (64 atoms, 3×3×3 k-mesh, spin-polarised): 5.1 min on 16 vCPUs (AMD EPYC).", "Together these used 6.5 vCPU-hours.", "Its runs, timed or not, include those on the perfect crystal."]}}